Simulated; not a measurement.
{"formula": "AuZnIn", "space_group": "F-43m", "property": "orbital make-up of the electronic states", "method": {"name": "r²SCAN, with Löwdin's projections of the states", "program": "our DFT code", "known_error": "In our tests on 61 crystals, our DFT code and VASP agreed within 0.05 eV on a centre and 1 point on a share nine times in ten, but another choice of orbitals often changes a share by 10 to 60% of itself, and typically moves a centre by 0.1 eV, or by 0.3 for an early metal's d and 0.7 for a metal's p."}, "notes": ["Our DFT code projects the states on free atoms' orbitals, made orthogonal by Löwdin's method, and our own script averages over energy, so counts and shares are approximate.", "A shell's centre is the mean energy of the middle 80% of its filled states, over all its element's atoms, and its marks are the means around their 10% and 90% points. Its count includes its share of the bonds, so a formally empty shell has one too.", "In our tests against measurement (in arXiv:1505.05245 and arXiv:2007.11150), r²SCAN put the d states of Zn and Cd 1.6 to 3.2 eV too high.", "Energies are from the Fermi level, and states are counted down to −12 eV, or −17 for Zn 3d, In 5s and In 5p. A shell may have gaps between its marks, so its centre is a mean and needn't be a level. Weight in a distant band can pull a mark far out, and the centre too.", "Densities of states are of both spins, and are converged to about 5%, except beside narrow peaks and in dips. Those at the Fermi level are averaged over about 0.1 eV, so beside a steep edge they take in its tail.", "The rest of the states lies in shells that aren't named, such as most elements' outer s, or in no orbital, as between the atoms. Most metals' empty p shells aren't projected on, so their neighbours' counts and shares take in part of that weight.", "These states are calculated without spin–orbit coupling, which would split Au 5d and In 5p."], "structure": {"cell": {"a": 6.301}, "sites": [["Au", "4a", 0, 0, 0], ["Zn", "4c", 0.25, 0.25, 0.25], ["In", "4d", 0.75, 0.75, 0.75]], "relaxed_in": "r²SCAN", "starting_structure": "a calculated one from the Open Quantum Materials Database"}, "values": {"filled_shells": {"Au 5d": {"electrons_per_atom": 9.6, "centre_eV": -5.26, "lower_mark_eV": -6.5, "upper_mark_eV": -4.3}, "Zn 3d": {"electrons_per_atom": 10.0, "centre_eV": -7.46, "lower_mark_eV": -7.7, "upper_mark_eV": -6.8}, "In 5s": {"electrons_per_atom": 1.5, "centre_eV": -5.54, "lower_mark_eV": -8.6, "upper_mark_eV": -1.3}, "In 5p": {"electrons_per_atom": 2.5, "centre_eV": -3.22, "lower_mark_eV": -7.2, "upper_mark_eV": -0.4}}, "states_at_the_fermi_level_per_eV_per_atom": 0.33, "mean_states_per_eV_per_atom_in_ranges_from_the_fermi_level": {"−1.5 to 0 eV": 0.36, "−0.3 to 0 eV": 0.34, "0 to 0.3 eV": 0.33, "0 to 1.5 eV": 0.29}, "shares_at_the_fermi_level_percent": {"In 5p": 54, "In 5s": 9, "Au 5d": 7, "Zn 3d": 1, "the rest": 29}, "states_at_the_fermi_level_per_eV_per_atom_of_its_element": {"Au 5d": 0.072, "Zn 3d": 0.007, "In 5s": 0.092, "In 5p": 0.54}}, "ground_state": {"method": "r²SCAN", "program": "our DFT code", "energy_above_hull_meV_per_atom": 28, "magnetic_order": "none"}, "notes_on_the_results": {"notes": ["Within 1.5 eV of the Fermi level the density of states, per eV and atom and averaged over about 0.1 eV, is highest (0.40) at −1.05 eV. Within 1.5 eV of the Fermi level it is lowest (0.26) at +1.20 eV."]}, "run_times": {"this_property": ["Our DFT code, r²SCAN single point with density of states (3 atoms, 10×10×10 k-mesh, 18×18×18 k-mesh for the density of states): 15 s on 4 vCPUs (AMD EPYC)."]}}